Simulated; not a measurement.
{"formula": "Ba5As2OSe", "space_group": "Cmc2_1", "property": "effective masses", "method": {"name": "r²SCAN+rVV10 without spin–orbit coupling or phonons, as the bare bands' conductivity masses, averaged over each edge's carriers at 300 K", "program": "The DFT code and BoltzTraP2 26.3.1", "known_error": "In our tests against HSE06 with spin–orbit coupling, r²SCAN's mean masses were 8% off for the electrons of 12 semiconductors and 13% off for the holes of nine, which were mostly too light."}, "notes": ["A carrier's mass is the harmonic mean over directions.", "The distance to the next band is the least at one k-point, among the states within 0.1 eV of the edge.", "Coordinates of k are in the reciprocal axes of the conventional cell."], "caution": "The crystal's structure or ground state is in some doubt; see the notes after the results.", "values": {"electron_mass_mₑ": 0.36, "electron_masses_by_direction_mₑ": {"along a": 0.24, "along c": 0.27, "along b": 1.6}, "electron_density_of_states_mass_mₑ": 0.43, "effective_density_of_conduction_states_at_300_K_per_cm3": 7.2e+18, "conduction_bottom_at": "zone-boundary point k = (0, 1, 0)", "distance_to_the_next_conduction_band_eV": 0.59, "hole_mass_mₑ": 0.47, "hole_masses_by_direction_mₑ": {"along a": 0.22, "along c": 0.89, "along b": 1.5}, "hole_density_of_states_mass_mₑ": 0.63, "effective_density_of_valence_states_at_300_K_per_cm3": 1.2e+19, "valence_top_at": "zone-boundary point k = (0, 1, 0)", "distance_to_the_next_valence_band_eV": 0.04}, "structure": {"cell": {"a": 4.717, "b": 18.728, "c": 13.606}, "sites": [["Ba", "4a", 0, 0.0092, 0], ["Ba", "4a", 0, 0.2831, 0.2987], ["Ba", "4a", 0, 0.3418, 0.6241], ["Ba", "4a", 0, 0.3506, 0.9826], ["Ba", "4a", 0, 0.4775, 0.2335], ["As", "4a", 0, 0.1052, 0.2993], ["As", "4a", 0, 0.1463, 0.6529], ["O", "4a", 0, 0.4767, 0.5663], ["Se", "4a", 0, 0.1806, 0.96]], "relaxed_in": "r²SCAN+rVV10", "starting_structure": "a calculated one from the Alexandria database"}, "ground_state": {"method": "r²SCAN+rVV10", "program": "dft", "energy_above_hull_meV_per_atom": 46, "magnetic_order": "none"}, "notes_on_the_results": {"notes": ["The remaining notes are on the crystal's structure and ground state.", "At its size, the gap in r²SCAN+rVV10 is typically 20 to 40% too narrow, by our tests, and can be under half the real one."]}, "run_times": {"this_property": ["r²SCAN+rVV10 single point with band energies, 6 runs (18 atoms, 40 k-points): from 26 s (bands at 28 k-points) to 2.1 min (bands at 320 k-points) on 16 vCPUs (AMD EPYC), summing to 7.7 min.", "BoltzTraP2, band interpolation and Boltzmann transport (18 atoms, 6 bands, 419 irreducible k-points): 12 s on 4 vCPUs (AMD EPYC).", "Together these used 2.1 vCPU-hours."]}}